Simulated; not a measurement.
{"formula": "La2Pt4InSi3", "space_group": "P-4m2", "property": "relaxed structure and formation energy", "method": {"name": "r²SCAN", "program": "our DFT code", "known_error": "On alloys and other crystals with few anions or none in our tests, it missed measured formation enthalpies by 0.05 eV per atom and volumes by 1.5% on average. Its competing phases and elements may have used any of our builds. Put on one zero, their energies agreed within 0.13 meV per atom in nine of ten, but about one magnetic run in fifty ended in another state."}, "notes": ["A learned potential took the relaxation's first steps, and DFT finished it. No distortion of lower symmetry was looked for, except any that an order of spins or orbitals brings, so the crystal may be unstable against one.", "The values with spin–orbit coupling rest on a further run, with no atom moved. All the others leave it out. In our tests on six compounds, our DFT code and VASP differed by 0.01 eV per atom on average in the coupling's effect on the formation energy.", "The hull is built from a list of measured and predicted phases of these elements, in the same method. Most of those were relaxed by a learned potential and then loosely by DFT, which in a few left the potential's cell as it was.", "In our tests the cohesive energies of 22 transition metals missed by 0.4 eV per atom on average, and a compound carries its elements' errors in proportion.", "The states at the Fermi level are averaged over about 0.1 eV.", "A label such as Pt1 counts that element's sites, in the structure's order.", "The formation energy is relative to double hcp La, fcc Pt, tetragonal In and diamond Si.", "Our list of phases has no other structure of this formula, so none was compared."], "values": {"formation_energy_eV_per_atom": -1.09, "energy_above_hull_meV_per_atom": 53, "cohesive_energy_eV_per_atom": 5.79, "band_gap_eV": 0.0, "states_at_fermi_level_per_eV_per_atom": 0.48, "unenhanced_sommerfeld_coefficient_mJ_per_K2_per_mol_of_atoms": 1.13, "density_g_per_cm3": 10.8, "volume_Å3_per_atom": 19.33, "magnetic_order": "none", "formation_energy_with_spin_orbit_eV_per_atom": -1.076, "band_gap_with_spin_orbit_eV": 0.0, "states_at_fermi_level_with_spin_orbit_per_eV_per_atom": 0.48, "dimensions_of_bonding": 3, "is_polar": false, "nearest_neighbours_Å": {"Pt–Si": 2.39, "Pt–In": 2.64, "La–Pt": 3.27}, "neighbours": {"La": "8 Pt (4 at 3.27 and 4 at 3.32 Å), 6 Si (4 at 3.33 and 2 at 3.40 Å) and 2 In at 3.40 Å [1 more Si at 3.75 Å]", "Pt1 and Pt2": "4 Si at 2.50 Å, 4 Pt at 3.07 Å and 4 La at 3.32 Å", "Pt3": "3 Si (1 at 2.39 and 2 at 2.64 Å), 2 In at 2.64 Å and 4 La at 3.27 Å", "In": "4 Pt at 2.64 Å, 4 Si at 3.07 Å and 4 La at 3.40 Å [distorted cuboctahedron]", "Si1": "4 Pt at 2.64 Å, 4 In at 3.07 Å and 4 La at 3.40 Å [distorted cuboctahedron]", "Si2": "5 Pt (1 at 2.39 and 4 at 2.50 Å) and 4 La at 3.33 Å [1 more La at 3.75 Å]"}, "shortest_distances_of_other_pairs_Å": {"Si–Si": 3.94}, "lowest_mixture_of_other_formulas": [{"formula": "LaPt2Si2", "space_group": "P4/nmm", "share_of_atoms": 0.5, "formation_energy_eV_per_atom": -1.189, "structure_is_from": "the Materials Project"}, {"formula": "LaPt2InSi", "space_group": "P4/nmm", "share_of_atoms": 0.5, "formation_energy_eV_per_atom": -1.097, "structure_is_from": "OQMD"}], "energy_above_that_mixture_meV_per_atom": 53}, "structure": {"cell": {"a": 4.343, "c": 10.252}, "sites": [["La", "2g", 0, 0.5, 0.2451], ["Pt", "1a", 0, 0, 0], ["Pt", "1b", 0.5, 0.5, 0], ["Pt", "2g", 0, 0.5, 0.6458], ["In", "1c", 0.5, 0.5, 0.5], ["Si", "1d", 0, 0, 0.5], ["Si", "2g", 0, 0.5, 0.8794]], "relaxed_in": "r²SCAN", "before_relaxation": {"source": "a calculated one from the Alexandria database", "space_group": "P-4m2", "cell": {"a": 4.363, "c": 10.279}, "sites": [["La", "2g", 0, 0.5, 0.2448], ["Pt", "1a", 0, 0, 0], ["Pt", "1b", 0.5, 0.5, 0], ["Pt", "2g", 0, 0.5, 0.6471], ["In", "1c", 0.5, 0.5, 0.5], ["Si", "1d", 0, 0, 0.5], ["Si", "2g", 0, 0.5, 0.8799]]}}, "notes_on_the_results": {"notes": ["No lower state came from starting with parallel or opposed spins."]}, "run_times": {"relaxation_and_ground_state": ["The learned potential PET-MAD, first guess at the structure, which DFT may not use (10 atoms): 9 s on 4 vCPUs (AMD EPYC).", "Our DFT code, r²SCAN single point, 9 runs (10 atoms): from 12 s (196 k-points, light settings) to 26 s (486 k-points) on 4 vCPUs (AMD EPYC), summing to 2.8 min.", "Our DFT code, r²SCAN single point, 3 runs (20 atoms, spin-polarised, light settings): from 17 s (98 k-points) to 29 s (128 k-points) on 16 vCPUs (AMD EPYC), summing to 68 s.", "Our DFT code, r²SCAN relaxation (10 atoms, 196 k-points, 6 steps): 33 s on 4 vCPUs (AMD EPYC).", "Our DFT code, r²SCAN single point with band energies (10 atoms, 256 k-points, bands at 126 k-points): 16 s on 16 vCPUs (AMD EPYC).", "Our DFT code, r²SCAN single point with density of states (10 atoms, 147 k-points, 1,176-point k-mesh for the density of states): 16 s on 16 vCPUs (AMD EPYC).", "Our DFT code, r²SCAN+SOC single point with density of states (10 atoms, 147 k-points, 1,176-point k-mesh for the density of states): 38 s on 16 vCPUs (AMD EPYC).", "Together these used 51 vCPU-minutes."]}}